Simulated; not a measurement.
{"material": "amorphous SiO₂/largely crystalline HfO₂ with an oxide layer of Pa, at 3.6×10¹⁴ cations/cm²", "family": "thinner and thicker dipole layers between amorphous silica and largely crystalline hafnia", "design": {"dopant": "Pa", "codopant": null, "share": 50, "cations": 4}, "added_cations_1e14_per_cm2": {"Pa": 3.63}, "method": "Learned potentials made this structure. NEP89 quenched the two films, and PET-MAD relaxed them, and then, with every mass set to 25 u, melted the middle of the stack at 5000 K, held it at 3200 K for 4.5 ps, cooled it to 1400 K in 9 ps and then to 100 K, and relaxed it. r²SCAN at 500 eV (PAW, Γ point, dipole correction) then relaxed it for up to 12 steps, towards 0.12 eV/Å. Atoms tagged 0 stayed where the potentials put them, and those tagged 2 moved as one body. The undoped stacks' and crystalline oxides' values were calculated beforehand in the DFT code, with the same PAW files. A threshold shift is the vacuum step of a blank, which is the same stack with a layer of HfO₂, less this stack's. The blank's layer has as many cations as this one. What HSE06 adds to the blank is taken from a blank with eight. No cell was tested for whether bonds still join the silica to the hafnia.", "check_against_measurements": "At this dose the method failed its check. With La, Al and Y, mean shifts from the blank were 0.165 V off, where predicting no shift gives 0.166, though the three came out in the measured order. From the stack with no layer, which wasn't the check's zero, they were 0.05 V off. The measured values were interpolated or scaled from other doses, and the other elements and quantities are unchecked at this one. No measured shift was compared for Pa.", "limits": "There is no silicon channel, gate metal or fixed charge, and the layer was put at the interface by hand. The potentials have no explicit long-range electrostatics. PET-MAD's energies favour large dipoles more than r²SCAN's do, so it probably exaggerates differences between layers. The slab's free faces can set its gap. The melt's height is fixed by an assumed volume for each oxide, which the added thickness mostly repeats.", "note": "This is one small glass. Its step scatters from glass to glass by 0.6 to 1.2 V, depending on the layer, so only the mean of many is a prediction. A state's shares are as the DFT code divides it among the atoms, and another division would give other shares.", "zero_of_the_shifts": "The blank only adds HfO₂ to HfO₂, which should shift nothing, yet its vacuum step lies 0.21 ± 0.05 V from that of the stack with no layer, for an unknown cause. So the zero of these shifts is unsure by about that much, and those from the blank were mostly more negative than the measured ones.", "threshold_shift_of_all_cells_V": {"mean": -0.233, "standard_error": 0.067, "cells": 126, "mean_from_the_stack_with_no_layer": -0.027}, "r2SCAN": {"vacuum_step_hafnia_less_silica_eV": -1.147, "slab_gap_eV": 3.013, "highest_filled_state_shares": {"Si": 0.0, "O": 0.94, "Hf": 0.05, "Pa": 0.01}, "lowest_empty_state_shares": {"Si": 0.0, "O": 0.14, "Hf": 0.02, "Pa": 0.84}, "threshold_shift_V": 0.459, "largest_force_left_eV_per_angstrom": 0.08, "dopants": {"Pa": {"effective_coordination_number": 5.34, "oxygen_bond_angstrom": 2.171, "share_of_its_oxygens_on_Si": 0.35, "share_of_its_oxygens_on_Hf": 0.6}}, "Si_O_Si_bridges": 42, "oxygens_on_one_Si": 12, "O_O_bonds": 0}, "structure_from_the_learned_potentials": {"cell_angstrom": [10.5, 10.5, 28.0], "elements": "Si O O O O O O O O O Si O Si O O Si Si Si O O O O Si O O O O O Si O O Si O O O Si Si O O O O O O O O Si O Si O O Si Si Si O Si Si Si Si O O Si O O Si O O O Si O O Si O O O Hf Hf Hf O O Hf Hf O O O O Hf O O O Hf O O Hf O O O Hf O O Hf Hf Hf O Hf O O O O Hf O Hf O O O Hf Hf O O O O Hf O Hf O Hf O O O O Hf O O O O O O O Hf O O O O Hf Hf O O O Pa O O Pa Pa O O O Pa O O", "tags": "10111111100010110000100100100100111111000100100010111111100011001100011121121111111122221112121212122121122122222111212221212212122211211121122211111111111111", "positions_angstrom": [[7.778, 4.153, 12.145], [1.604, 3.578, 8.476], [9.082, 1.741, 9.129], [9.832, 4.324, 9.484], [0.157, 6.699, 11.18], [8.338, 9.869, 9.847], [7.433, 10.212, 14.52], [8.36, 5.635, 11.845], [3.88, 0.449, 12.173], [5.848, 6.997, 8.838], [1.526, 3.075, 6.942], [8.261, 9.441, 5.211], [9.27, 2.903, 10.146], [1.726, 1.472, 6.877], [3.322, 7.71, 8.593], [1.152, 5.685, 11.957], [8.939, 3.014, 5.858], [4.393, 4.19, 6.884], [9.164, 0.213, 7.334], [5.529, 4.785, 5.826], [1.473, 9.794, 12.456], [5.599, 0.946, 6.04], [9.341, 0.075, 5.717], [5.009, 9.262, 15.358], [7.541, 5.536, 7.396], [2.897, 3.779, 6.279], [6.23, 4.32, 12.57], [0.413, 10.182, 5.455], [8.28, 0.438, 8.655], [1.777, 4.739, 10.806], [4.138, 5.215, 8.117], [7.196, 8.347, 5.844], [2.394, 0.236, 14.671], [8.721, 8.271, 11.815], [3.771, 8.477, 12.014], [1.285, 9.681, 14.081], [2.979, 9.296, 8.562], [8.665, 3.437, 13.287], [1.435, 9.415, 7.695], [3.192, 10.084, 5.807], [8.231, 4.339, 5.154], [0.268, 2.613, 10.815], [5.116, 2.912, 7.58], [6.744, 0.899, 8.37], [8.43, 6.878, 9.562], [7.1, 5.345, 5.836], [7.702, 2.66, 6.881], [7.386, 6.855, 8.34], [2.627, 9.842, 10.033], [7.171, 6.848, 5.156], [0.862, 3.826, 9.86], [4.342, 6.521, 9.032], [5.959, 5.31, 13.829], [7.869, 3.192, 10.861], [2.875, 9.85, 11.629], [9.03, 6.878, 11.068], [8.179, 9.775, 11.479], [1.708, 10.411, 6.438], [7.702, 8.119, 7.373], [9.097, 1.572, 5.066], [2.59, 1.157, 15.967], [5.121, 6.604, 13.194], [4.488, 10.1, 8.036], [6.295, 1.896, 7.178], [2.531, 6.313, 12.666], [7.359, 5.662, 14.571], [5.653, 8.899, 5.861], [4.717, 10.113, 6.427], [10.487, 3.394, 6.368], [5.061, 4.594, 14.948], [3.963, 6.875, 12.086], [4.178, 6.239, 10.628], [4.624, 6.015, 22.934], [1.083, 6.097, 19.314], [1.537, 6.28, 14.791], [6.062, 9.518, 21.407], [8.915, 4.45, 15.07], [3.702, 0.499, 16.977], [3.62, 9.582, 19.052], [7.637, 0.84, 18.768], [2.422, 7.818, 18.777], [3.534, 2.607, 18.648], [6.402, 2.501, 19.337], [9.046, 7.778, 17.304], [2.182, 6.017, 22.883], [0.812, 2.517, 21.402], [9.874, 9.517, 22.934], [4.948, 0.768, 21.116], [10.272, 5.905, 15.62], [2.381, 4.185, 18.87], [5.371, 1.552, 14.246], [10.197, 7.767, 21.119], [5.094, 9.521, 17.51], [4.949, 7.766, 21.121], [3.54, 5.857, 18.688], [10.198, 4.268, 21.118], [10.164, 9.437, 17.566], [2.182, 2.518, 22.875], [1.327, 1.06, 17.055], [8.728, 4.266, 22.511], [6.065, 2.517, 21.412], [7.472, 4.246, 18.826], [9.874, 6.016, 22.934], [7.63, 7.724, 18.822], [6.295, 7.756, 17.252], [4.948, 4.266, 21.12], [2.224, 0.765, 20.92], [6.297, 6.035, 19.264], [0.813, 6.018, 21.408], [2.182, 9.521, 22.881], [3.476, 4.265, 22.508], [7.433, 2.52, 22.89], [7.476, 4.262, 20.927], [3.736, 7.934, 17.212], [10.254, 2.58, 17.503], [10.238, 6.063, 17.715], [7.476, 0.772, 20.927], [8.812, 9.561, 19.027], [7.475, 7.767, 20.926], [4.623, 9.516, 22.931], [3.476, 0.765, 22.506], [8.787, 5.974, 19.102], [6.062, 6.016, 21.41], [7.469, 2.789, 15.499], [3.477, 7.765, 22.509], [7.433, 9.52, 22.881], [6.311, 9.504, 19.226], [2.226, 4.268, 20.922], [1.047, 9.6, 19.126], [8.727, 7.766, 22.51], [9.876, 2.516, 22.931], [10.197, 0.766, 21.116], [8.83, 2.552, 18.901], [1.031, 2.406, 19.27], [4.623, 2.514, 22.934], [0.539, 5.144, 13.334], [10.105, 2.687, 15.383], [2.564, 0.85, 18.845], [7.433, 6.018, 22.883], [9.176, 0.723, 17.109], [6.33, 0.718, 17.206], [2.225, 7.766, 20.925], [0.813, 9.517, 21.406], [8.728, 0.766, 22.51], [3.168, 2.616, 15.704], [8.905, 0.448, 12.323], [10.398, 10.053, 14.828], [5.402, 2.548, 16.011], [1.662, 8.173, 14.479], [5.956, 4.276, 17.372], [8.8, 1.119, 14.463], [4.838, 6.129, 16.954], [1.039, 7.749, 17.309], [3.001, 5.724, 15.93], [8.869, 4.366, 17.148], [5.366, 10.005, 13.552], [0.958, 4.276, 17.471], [6.598, 9.801, 11.841]]}, "structure_after_r2SCAN": {"cell_angstrom": [10.5, 10.5, 28.0], "elements": "Si O O O O O O O O O Si O Si O O Si Si Si O O O O Si O O O O O Si O O Si O O O Si Si O O O O O O O O Si O Si O O Si Si Si O Si Si Si Si O O Si O O Si O O O Si O O Si O O O Hf Hf Hf O O Hf Hf O O O O Hf O O O Hf O O Hf O O O Hf O O Hf Hf Hf O Hf O O O O Hf O Hf O O O Hf Hf O O O O Hf O Hf O Hf O O O O Hf O O O O O O O Hf O O O O Hf Hf O O O Pa O O Pa Pa O O O Pa O O", "tags": "10111111100010110000100100100100111111000100100010111111100011001100011121121111111122221112121212122121122122222111212221212212122211211121122211111111111111", "positions_angstrom": [[7.668, 4.265, 12.077], [1.604, 3.578, 8.476], [9.048, 1.761, 9.136], [9.79, 4.363, 9.377], [0.104, 6.829, 11.176], [8.31, 9.896, 9.866], [7.2, 10.5, 14.498], [8.33, 5.716, 11.832], [3.709, 0.59, 12.139], [5.848, 6.997, 8.838], [1.526, 3.075, 6.942], [8.261, 9.441, 5.211], [9.209, 2.979, 10.093], [1.726, 1.472, 6.877], [3.322, 7.728, 8.525], [1.07, 5.772, 11.934], [8.939, 3.014, 5.858], [4.393, 4.19, 6.884], [9.164, 0.213, 7.334], [5.529, 4.785, 5.826], [1.309, 9.934, 12.393], [5.599, 0.946, 6.04], [9.341, 0.075, 5.717], [4.725, 9.522, 15.284], [7.541, 5.536, 7.396], [2.897, 3.779, 6.279], [6.117, 4.478, 12.477], [0.413, 10.182, 5.455], [8.28, 0.438, 8.655], [1.685, 4.849, 10.765], [4.138, 5.215, 8.117], [7.196, 8.347, 5.844], [2.145, 0.456, 14.628], [8.625, 8.352, 11.852], [3.643, 8.625, 12.041], [1.088, 9.863, 14.024], [2.972, 9.309, 8.543], [8.498, 3.531, 13.254], [1.435, 9.415, 7.695], [3.192, 10.084, 5.807], [8.231, 4.339, 5.154], [0.191, 2.717, 10.812], [5.116, 2.912, 7.58], [6.744, 0.899, 8.37], [8.42, 6.932, 9.56], [7.1, 5.345, 5.836], [7.702, 2.66, 6.881], [7.386, 6.855, 8.34], [2.573, 9.876, 9.995], [7.171, 6.848, 5.156], [0.81, 3.891, 9.824], [4.328, 6.547, 9.003], [5.819, 5.463, 13.743], [7.8, 3.305, 10.793], [2.731, 9.966, 11.594], [8.979, 6.984, 11.075], [8.075, 9.853, 11.492], [1.708, 10.411, 6.438], [7.702, 8.119, 7.373], [9.097, 1.572, 5.066], [2.322, 1.435, 15.889], [5.025, 6.771, 13.118], [4.488, 10.1, 8.036], [6.295, 1.896, 7.178], [2.425, 6.442, 12.643], [7.212, 5.855, 14.466], [5.653, 8.899, 5.861], [4.717, 10.113, 6.427], [10.487, 3.394, 6.368], [4.9, 4.784, 14.864], [3.841, 7.023, 12.047], [4.086, 6.365, 10.606], [4.263, 6.305, 22.866], [0.742, 6.378, 19.244], [1.361, 6.454, 14.745], [5.702, 9.808, 21.339], [8.747, 4.664, 15.004], [3.442, 0.809, 16.906], [3.296, 9.876, 18.978], [7.317, 1.112, 18.712], [2.114, 8.098, 18.723], [3.216, 2.885, 18.631], [6.081, 2.778, 19.267], [8.756, 8.053, 17.242], [1.822, 6.307, 22.815], [0.452, 2.807, 21.334], [9.514, 9.806, 22.866], [4.587, 1.058, 21.048], [10.063, 6.154, 15.542], [2.058, 4.461, 18.819], [5.123, 1.743, 14.207], [9.836, 8.057, 21.051], [4.79, 9.805, 17.417], [4.588, 8.056, 21.052], [3.22, 6.119, 18.646], [9.838, 4.558, 21.05], [9.87, 9.71, 17.514], [1.822, 2.807, 22.807], [1.063, 1.347, 16.982], [8.368, 4.555, 22.443], [5.705, 2.806, 21.344], [7.173, 4.501, 18.754], [9.514, 6.306, 22.866], [7.324, 8.019, 18.748], [6.03, 8.056, 17.158], [4.587, 4.555, 21.052], [1.863, 1.054, 20.852], [5.939, 6.331, 19.132], [0.453, 6.307, 21.34], [1.822, 9.81, 22.812], [3.115, 4.554, 22.44], [7.072, 2.809, 22.822], [7.115, 4.552, 20.859], [3.491, 8.174, 17.216], [9.973, 2.842, 17.454], [9.93, 6.341, 17.642], [7.115, 1.062, 20.859], [8.499, 9.841, 18.96], [7.114, 8.056, 20.858], [4.262, 9.806, 22.863], [3.116, 1.055, 22.438], [8.45, 6.246, 19.018], [5.702, 6.305, 21.342], [7.239, 2.987, 15.429], [3.116, 8.055, 22.441], [7.072, 9.81, 22.812], [5.986, 9.781, 19.158], [1.865, 4.558, 20.853], [0.725, 9.886, 19.07], [8.367, 8.056, 22.442], [9.516, 2.805, 22.863], [9.836, 1.056, 21.048], [8.505, 2.823, 18.819], [0.697, 2.684, 19.201], [4.263, 2.804, 22.866], [0.437, 5.233, 13.306], [9.9, 2.916, 15.347], [2.262, 1.132, 18.791], [7.072, 6.308, 22.814], [8.903, 0.987, 17.017], [6.043, 0.984, 17.149], [1.865, 8.056, 20.857], [0.452, 9.807, 21.338], [8.368, 1.056, 22.442], [2.924, 2.878, 15.59], [8.758, 0.565, 12.329], [10.185, 10.272, 14.73], [5.163, 2.791, 15.93], [1.453, 8.357, 14.438], [5.682, 4.515, 17.304], [8.629, 1.351, 14.426], [4.613, 6.395, 17.009], [0.754, 8.036, 17.255], [2.824, 5.957, 15.903], [8.603, 4.634, 17.068], [5.216, 10.221, 13.495], [0.669, 4.546, 17.4], [6.481, 9.866, 11.832]]}, "run_times": ["melt and quench of 2 cells with the learned potential PET-MAD, 64 runs (158 atoms): 2,570 to 5,644 s each on 4 vCPUs (AMD EPYC, Intel Xeon).", "r²SCAN relaxation, 128 runs (158 atoms): 248 to 4,506 s each on 16 vCPUs (AMD EPYC, Intel Xeon).", "HSE06 single point, 4 runs (158 atoms): 393 to 903 s each on 16 vCPUs (AMD EPYC, Intel Xeon)."]}